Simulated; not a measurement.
{"formula": "Mn2Fe2IrPtAl2", "space_group": "P-4m2", "property": "Bader charges", "method": {"name": "r²SCAN, with Bader's analysis of the density", "program": "our DFT code", "known_error": "In our tests on over 100 crystals, our DFT code's and VASP's mean charges of an element differed by 0.01 e in the median, and by about 0.3 e at most, in perchlorates, where our DFT code's match a calculation with all the electrons."}, "notes": ["Sites are numbered by element in the order of the structure's list, and are given only where an element's atoms differ by 0.05 e or more.", "A Bader charge is not an oxidation state: in a salt it's usually smaller, and in an alloy it also counts how the atoms share the space.", "Our own script averages the atoms' charges, and gives any maximum of the density on a bond between two like atoms of a non-metal or metalloid to those atoms.", "Electrons between the atoms, as in an electride, count as an atom's unless the density has a maximum there.", "The values leave out spin–orbit coupling.", "The remaining notes are on the crystal's structure and ground state.", "r²SCAN puts the magnetic metals Cr, Fe and Co too low in energy beside many of their compounds, so one that has been made can seem unstable, most of all where that element is among its competing phases.", "r²SCAN can give a metal moments that are too large, or that the real one lacks, and can choose the wrong order."], "caution": "The crystal's structure or ground state is in some doubt; see the notes after the results.", "values": {"mean_charges_e": {"Mn": 0.7, "Fe": -0.11, "Ir": -2.58, "Pt": -2.36, "Al": 1.88}, "charges_of_unlike_sites_e": {"Fe1": -0.14, "Fe2": -0.08}, "mean_basin_volumes_Å3": {"Mn": 10.6, "Fe": 13.2, "Ir": 24.6, "Pt": 24.2, "Al": 6.0}}, "structure": {"cell": {"a": 4.062, "c": 6.568}, "sites": [["Mn", "2g", 0, 0.5, 0.2461], ["Fe", "1a", 0, 0, 0], ["Fe", "1c", 0.5, 0.5, 0.5], ["Ir", "1b", 0.5, 0.5, 0], ["Pt", "1d", 0, 0, 0.5], ["Al", "2g", 0, 0.5, 0.7533]], "relaxed_in": "r²SCAN", "starting_structure": "a calculated one from the Open Quantum Materials Database"}, "ground_state": {"method": "r²SCAN", "program": "our DFT code", "energy_above_hull_meV_per_atom": 108, "magnetic_order": "ferrimagnetic"}, "notes_on_the_results": {"notes": ["The remaining notes are on the crystal's structure and ground state.", "A non-collinear magnetic order, of which none was calculated, is likely to be lower.", "In its magnetic order, a distortion shifts atoms by up to 0.02 Å, which is averaged out in the structure that is given."]}, "run_times": {"this_property": ["Our DFT code, r²SCAN single point with Bader charges (8 atoms, 810 k-points, spin-polarised): 48 s on 16 vCPUs (Intel Xeon)."]}}